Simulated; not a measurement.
{"formula": "La3Pt4Sn4", "space_group": "Immm", "property": "plasma frequency and Fermi velocity", "method": {"name": "r²SCAN", "program": "The DFT code and BoltzTraP2 26.3.1", "known_error": "In our tests on 28 metals, its plasma frequencies missed the measured ones by 13% in the median and were mostly too high, most of all in the magnets Fe and FeSn, at 1.7 and 2.6 times the measured."}, "notes": ["BoltzTraP2 interpolated the bands from 927 irreducible k-points. The sums over the Fermi surface are at 300 K, without spin–orbit coupling. The plasma frequency is Drude's, unscreened. All electrons are taken to have one mean free path λ, which isn't calculated. Correlations that make electrons heavier are left out."], "caution": "The crystal's structure or ground state is in some doubt; see the notes after the results.", "values": {"plasma_frequency_eV": 3.46, "rms_fermi_velocity_1e5_m_per_s": 4.47, "resistivity_times_mean_free_path_1e-16_ohm_m2": 19.3, "lowest_plasma_frequency_eV": 2.59, "highest_plasma_frequency_eV": 4.02, "resistivity_times_mean_free_path_along_best_axis_1e-16_ohm_m2": 13.4, "resistivity_times_mean_free_path_along_worst_axis_1e-16_ohm_m2": 37.9}, "structure": {"cell": {"a": 4.386, "b": 4.705, "c": 26.305}, "sites": [["La", "2a", 0, 0, 0], ["La", "4j", 0.5, 0, 0.3487], ["Pt", "4i", 0, 0, 0.2535], ["Pt", "4j", 0.5, 0, 0.0968], ["Sn", "4i", 0, 0, 0.4466], ["Sn", "4j", 0.5, 0, 0.1965]], "relaxed_in": "r²SCAN", "starting_structure": "a guess, made by putting other elements into a known structure and scaling its cell"}, "ground_state": {"method": "r²SCAN", "program": "dft", "energy_above_hull_meV_per_atom": 89, "magnetic_order": "none"}, "notes_on_the_results": {"notes": ["The plasma frequency is 4.02 eV along a, 3.60 along b and 2.59 along c, with a root mean square of 3.46. On their own k-mesh, these sums have 0.57 states per eV and atom at the Fermi level.", "The resistivity times λ is 13.4 × 10⁻¹⁶ Ω m² along a, 18.4 along b and 37.9 along c, with a harmonic mean of 19.3.", "The remaining notes are on the crystal's structure and ground state.", "Another structure of this formula, one from Alexandria in space group Immm too but with its atoms arranged differently, lies 36 meV per atom below the crystal."]}, "run_times": {"this_property": ["r²SCAN single point with band energies, 7 runs (11 atoms, 200 k-points): from 10 s (bands at 67 k-points) to 2.5 min (bands at 927 k-points) on 16 vCPUs, summing to 5.0 min.", "BoltzTraP2, band interpolation and Boltzmann transport, 4 runs (11 atoms, 8 bands): from 3 s (67 irreducible k-points) to 6 s (927 irreducible k-points) on 4 vCPUs (AMD EPYC), summing to 16 s.", "Together these used 81 vCPU-minutes."]}}